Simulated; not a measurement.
{"formula": "SrMg3Cl8", "space_group": "R-3m", "property": "relaxed structure and formation energy", "method": {"name": "r²SCAN+rVV10", "program": "dft"}, "notes": ["A learned potential took the relaxation's first steps, and DFT finished it. No distortion of lower symmetry was looked for, except any that an order of spins or orbitals brings, so the crystal may be unstable against one.", "The hull is built from a list of measured and predicted phases of these elements, in the same method. Most of those were relaxed by a learned potential and then loosely by DFT, which in a few left the potential's cell as it was.", "A label such as Cl1 counts that element's sites, in the structure's order.", "The formation energy is relative to fcc Sr (ferromagnetic in r²SCAN+rVV10, unlike the real metal; the moments lower that metal by about 8 meV per Sr atom), hcp Mg and Cl₂ molecules.", "Our list of phases has no other structure of this formula, so none was compared.", "The gap of a halide in r²SCAN+rVV10 is typically 25 to 35% too narrow, by our tests."], "structure": {"cell": {"a": 7.252, "c": 20.566}, "sites": [["Sr", "3a", 0, 0, 0], ["Mg", "9d", 0.5, 0, 0.5], ["Cl", "6c", 0, 0, 0.2349], ["Cl", "18h", 0.1633, 0.8367, 0.0985]], "relaxed_in": "r²SCAN+rVV10", "before_relaxation": {"source": "a calculated one from the Alexandria database", "space_group": "R-3m", "cell": {"a": 7.401, "c": 20.945}, "sites": [["Sr", "3a", 0, 0, 0], ["Mg", "9d", 0.5, 0, 0.5], ["Cl", "6c", 0, 0, 0.2333], ["Cl", "18h", 0.1603, 0.8397, 0.099]]}}, "values": {"formation_energy_eV_per_atom": -2.36, "energy_above_hull_meV_per_atom": 44, "cohesive_energy_eV_per_atom": 3.85, "band_gap_eV": 5.76, "gap_is_direct": true, "least_direct_gap_eV": 5.76, "density_g_per_cm3": 2.36, "volume_Å3_per_atom": 26.02, "magnetic_order": "none", "dimensions_of_bonding": 3, "is_polar": false, "nearest_neighbours_Å": {"Mg–Cl": 2.5, "Sr–Cl": 2.88}, "neighbours": {"Sr": "6 Cl at 2.88 Å [SrCl₆ octahedron, angles 76 to 104°]", "Mg": "6 Cl (4 at 2.50 and 2 at 2.52 Å) [MgCl₆ octahedron]", "Cl1": "3 Mg at 2.52 Å", "Cl2": "2 Mg at 2.50 Å (93° apart) and 1 Sr at 2.88 Å"}, "shortest_distances_of_other_pairs_Å": {"Mg–Mg": 3.63}, "lowest_mixture_of_other_formulas": [{"formula": "MgCl2", "space_group": "R-3m", "share_of_atoms": 0.625, "formation_energy_eV_per_atom": -2.229, "structure_is_from": "the Materials Project"}, {"formula": "Sr2MgCl6", "space_group": "P2_1/c", "share_of_atoms": 0.375, "formation_energy_eV_per_atom": -2.695, "structure_is_from": "Alexandria"}], "energy_above_that_mixture_meV_per_atom": 44}, "notes_on_the_results": {"notes": ["Through its 6 Cl, Sr shares edges with 6 Mg. Through its 6 Cl, Mg shares edges with 2 Sr and 4 Mg.", "The relaxed crystal is itself among the listed phases, one from Alexandria.", "No moments survive from a start with parallel spins.", "The band gap is direct, at Γ."], "on_the_method": {"known_error": "On compounds with a large volume per atom in our tests, it missed measured formation enthalpies by 0.06 eV per atom and volumes by 1.7% on average. Its competing phases and elements may have used any of our builds. Put on one zero, their energies agreed within 0.13 meV per atom in nine of ten, but about one magnetic run in fifty ended in another state."}}, "run_times": {"relaxation_and_ground_state": ["The learned potential PET-MAD, first guess at the structure, which DFT may not use (12 atoms): 16 s on 4 vCPUs (AMD EPYC).", "r²SCAN+rVV10 single point, 2 runs (12 atoms): 7 s (5×5×5 k-mesh) and 13 s (50 k-points, spin-polarised) on 4 vCPUs.", "r²SCAN+rVV10 relaxation (12 atoms, 50 k-points, 5 steps): 8 s on 16 vCPUs (Intel Xeon).", "r²SCAN+rVV10 single point with band energies (12 atoms, 50 k-points, bands at 39 k-points): 7 s on 16 vCPUs (Intel Xeon).", "r²SCAN+rVV10 single point with band energies (12 atoms, 50 k-points, bands at 3 k-points): 8 s on 4 vCPUs (Intel Xeon).", "Together these used 6.9 vCPU-minutes."]}}